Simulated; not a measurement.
{"formula": "EuZrAs2", "space_group": "R-3m", "property": "electric field gradients and quadrupole couplings", "method": {"name": "r²SCAN", "program": "dft", "known_error": "In our tests on 74 crystals, none a known magnet or with a U, 83 quadrupole couplings lay typically 10% from the measured ones, but small ones can be far off, and in four salts with nearly degenerate d orbitals Fe's Mössbauer splittings were mostly 1.6 to 3 times too large."}, "notes": ["The gradients are for atoms at rest. Vzz is the tensor's principal value of largest size. A coupling is the size of eQVzz/h, for the isotope's tabulated quadrupole moment Q (Stone, IAEA, INDC(NDS)-0833, 2021).", "Spin–orbit coupling is left out, which can move the gradients at and beside Eu. In our tests it moved some heavy elements' by next to nothing, and Bi's in Bi₂Se₃ by over half.", "We haven't compared a gradient at Eu with measurement, so the known error doesn't cover it.", "The gradients are those of the magnetic state, whose order, uneven filling of the orbitals or slight distortion can give a site a gradient or an asymmetry that the structure's symmetry forbids. Where it makes a site's atoms differ, the largest is given. An NQR line leaves out the hyperfine field of that order, which would split it.", "The remaining notes are on the crystal's structure and ground state.", "r²SCAN can make the volume of a compound of divalent Eu 5% too small.", "r²SCAN can choose the wrong magnetic order in a metal."], "caution": "Some of these results are doubtful; see the notes after them.", "values": {"sites": {"Eu": {"Vzz_1e21_V_per_m2": 0.52, "asymmetry": 0.0, "isotope": "151Eu", "quadrupole_coupling_size_MHz": 11.4, "highest_NQR_line_MHz": 3.41}, "Zr": {"Vzz_1e21_V_per_m2": -1.99, "asymmetry": 0.0, "isotope": "91Zr", "quadrupole_coupling_size_MHz": 8.49, "highest_NQR_line_MHz": 2.55}, "As": {"Vzz_1e21_V_per_m2": -1.29, "asymmetry": 0.0, "Vzz_axis": "along c", "isotope": "75As", "quadrupole_coupling_size_MHz": 9.68, "highest_NQR_line_MHz": 4.84}}}, "structure": {"cell": {"a": 4.007, "c": 20.434}, "sites": [["Eu", "3a", 0, 0, 0], ["Zr", "3b", 0, 0, 0.5], ["As", "6c", 0, 0, 0.2412]], "relaxed_in": "r²SCAN", "starting_structure": "a calculated one from the Alexandria database"}, "ground_state": {"method": "r²SCAN", "program": "dft", "energy_above_hull_meV_per_atom": 0, "magnetic_order": "antiferromagnetic"}, "notes_on_the_results": {"notes": ["By Löwdin's projections, As's p orbital along the axis of Vzz holds 1.31 electrons, and the two across it 1.29 each on average. These counts move charge from anions to cations, so they compare only between sites with like neighbours, and to about 0.03 electron. In our tests an imbalance of under 0.2 electron followed the gradient poorly.", "At Eu and Zr, a coarser mesh of k-points may change the gradient by up to a quarter, or by 0.04 × 10²¹ V/m² where it is small.", "The remaining notes are on the crystal's structure and ground state.", "r²SCAN puts europium's filled 4f states too high, which often closes a gap. In that functional the crystal's electrons nearly fill whole bands, so the real one may well be a semiconductor."]}, "run_times": {"this_property": ["r²SCAN single point with electric field gradients, 2 runs (8 atoms, spin-polarised): 15 s (1,024 k-points) and 20 s (2,000 k-points) on 16 vCPUs (AMD EPYC).", "r²SCAN single point (8 atoms, 1,352 k-points, spin-polarised): 23 s on 16 vCPUs (AMD EPYC).", "Together these used 15 vCPU-minutes."]}}